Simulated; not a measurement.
{"formula": "PbMgMn2F8", "space_group": "Cmmm", "property": "electric field gradients and quadrupole couplings", "method": {"name": "r²SCAN+U (U = 1.7 eV on Mn)", "program": "dft", "known_error": "In our tests on 74 crystals, none a known magnet or with a U, 83 quadrupole couplings lay typically 10% from the measured ones, but small ones can be far off, and in four salts with nearly degenerate d orbitals Fe's Mössbauer splittings were mostly 1.6 to 3 times too large."}, "notes": ["The gradients are for atoms at rest. Vzz is the tensor's principal value of largest size. A coupling is the size of eQVzz/h, for the isotope's tabulated quadrupole moment Q (Stone, IAEA, INDC(NDS)-0833, 2021). A site's number counts its element's sites in the structure's order.", "Spin–orbit coupling is left out, which can move the gradients at and beside Pb. In our tests it moved some heavy elements' by next to nothing, and Bi's in Bi₂Se₃ by over half.", "We haven't compared a gradient at Pb with measurement, so the known error doesn't cover it.", "The gradients are those of the magnetic state, whose order, uneven filling of the orbitals or slight distortion can give a site a gradient or an asymmetry that the structure's symmetry forbids. Where it makes a site's atoms differ, the largest is given. An NQR line leaves out the hyperfine field of that order, which would split it.", "The remaining notes are on the crystal's structure and ground state.", "In our tests on five chlorides and bromides, the gap in r²SCAN with a U was up to 1.5 eV too narrow. We have tested no fluoride, whose gap may be several eV too narrow.", "With spin–orbit coupling a gap in r²SCAN+U is usually too narrow, so it needn't be nearer the real one than the gap without.", "r²SCAN+U can choose the wrong magnetic order, or give one to a crystal that really has none."], "caution": "Some of these results are doubtful; see the notes after them.", "values": {"sites": {"Pb": {"Vzz_1e21_V_per_m2": 18.7, "asymmetry": 0.09}, "Mg": {"Vzz_1e21_V_per_m2": 0.89, "asymmetry": 0.09, "isotope": "25Mg", "quadrupole_coupling_size_MHz": 4.26, "highest_NQR_line_MHz": 1.28}, "Mn": {"Vzz_1e21_V_per_m2": 3.56, "asymmetry": 0.63, "Vzz_axis": "along b", "isotope": "55Mn", "quadrupole_coupling_size_MHz": 28.4, "highest_NQR_line_MHz": 7.98}, "F1": {"Vzz_1e21_V_per_m2": 3.75, "asymmetry": 0.84}, "F2": {"Vzz_1e21_V_per_m2": -6.61, "asymmetry": 0.34}, "F3": {"Vzz_1e21_V_per_m2": -4.65, "asymmetry": 0.97}}}, "structure": {"cell": {"a": 6.919, "b": 7.141, "c": 6.847}, "sites": [["Pb", "2a", 0, 0, 0], ["Mg", "2d", 0, 0, 0.5], ["Mn", "4l", 0, 0.5, 0.2678], ["F", "4i", 0, 0.3311, 0], ["F", "4j", 0, 0.2919, 0.5], ["F", "8o", 0.2, 0, 0.2925]], "relaxed_in": "r²SCAN+U (U = 1.7 eV on Mn)", "starting_structure": "a calculated one from the Alexandria database"}, "ground_state": {"method": "r²SCAN+U", "program": "dft", "energy_above_hull_meV_per_atom": 60, "magnetic_order": "antiferromagnetic"}, "notes_on_the_results": {"notes": ["By Löwdin's projections, Mn's d orbitals hold 5.18 electrons, and dxy + dx²−y² − (dxz + dyz)/2 − dz² is +0.02, with z along the axis of Vzz. These counts move charge from anions to cations, so they compare only between sites with like neighbours, and to about 0.03 electron. A positive imbalance makes Vzz more positive, but uneven p orbitals, which aren't counted, often outweigh it.", "Where the asymmetry is near 1, Vzz's sign and axis say little."]}, "run_times": {"this_property": ["r²SCAN+U single point with electric field gradients (12 atoms, 216 k-points, spin-polarised): 87 s on 4 vCPUs (Intel Xeon).", "r²SCAN+U single point (12 atoms, 216 k-points, spin-polarised): 1.8 min on 4 vCPUs (Intel Xeon).", "Together these used 13 vCPU-minutes."]}}